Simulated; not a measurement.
{"series": "Ions by the loss of H from SiH₄₋ₙClₙ, in the gas", "what_changes": "the number of H ligands that Cl replaces, n", "about": "These values are gathered from the members' own records, and the series may have further members that aren't given here. A pair of members is compared in the methods that have both. The methods disagree on it if two put it in opposite orders, each by more than any stated margin, and it's otherwise too close to tell if one is within that margin. Signs are counted likewise. A percentage is null where the mean size is within the margin. Agreement between methods doesn't show that they're right.", "quantities": [{"quantity": "the threshold at 0 K of dissociative attachment, with the electron on what is lost, in eV", "methods_and_checks": ["A threshold is the least energy that an electron has to bring for the parts at rest, with no barrier or resonance calculated, and a negative one means that the step gives out energy. Single points in PySCF, in a triple-zeta basis with diffuse functions (quadruple zeta for CCSD(T)), on ωB97X-D3(BJ) structures, with a shared spin–orbit shift and, unless the value is vertical, zero-point energy. A member may never have been made. Each ion has the lowest form that any start reached. Other isomers weren't searched for, and may lie lower. Thresholds of attachment aren't checked against measurements."], "members": [{"member": "e⁻ + SiH4 → SiH3 + H⁻", "ωB97M-V": 3.16, "PBE0-D3(BJ)": 3.12, "r²SCAN-D4": 3.03, "B2GP-PLYP-D3(BJ)": 3.31, "CCSD(T)": 3.17}, {"member": "e⁻ + SiH3Cl → SiH2Cl + H⁻", "ωB97M-V": 3.15, "PBE0-D3(BJ)": 3.1, "r²SCAN-D4": 3.01, "B2GP-PLYP-D3(BJ)": 3.3, "CCSD(T)": 3.18}, {"member": "e⁻ + SiH2Cl2 → SiHCl2 + H⁻", "ωB97M-V": 3.14, "PBE0-D3(BJ)": 3.09, "r²SCAN-D4": 2.99, "B2GP-PLYP-D3(BJ)": 3.29, "CCSD(T)": 3.19}, {"member": "e⁻ + SiHCl3 → SiCl3 + H⁻", "ωB97M-V": 3.16, "PBE0-D3(BJ)": 3.1, "r²SCAN-D4": 3.0, "B2GP-PLYP-D3(BJ)": 3.3, "CCSD(T)": 3.22}], "agreement": {"margin": 0.05, "all methods": {"on_each_member's_sign": {"agree": 4, "disagree": 0}, "on_each_pair's_order": {"agree": 0, "disagree": 0, "too_close_to_tell": 6}}, "PBE0-D3(BJ) against ωB97M-V": {"on_each_member's_sign": {"agree": 4, "disagree": 0}, "on_each_pair's_order": {"agree": 0, "disagree": 0, "too_close_to_tell": 6}, "mean_difference": -0.05, "mean_absolute_difference_as_percent_of_the_mean_size": 1.6, "mean_absolute_difference_in_changes_between_members_as_percent_of_their_mean_size": null}, "r²SCAN-D4 against ωB97M-V": {"on_each_member's_sign": {"agree": 4, "disagree": 0}, "on_each_pair's_order": {"agree": 0, "disagree": 0, "too_close_to_tell": 6}, "mean_difference": -0.145, "mean_absolute_difference_as_percent_of_the_mean_size": 4.6, "mean_absolute_difference_in_changes_between_members_as_percent_of_their_mean_size": null}, "B2GP-PLYP-D3(BJ) against ωB97M-V": {"on_each_member's_sign": {"agree": 4, "disagree": 0}, "on_each_pair's_order": {"agree": 0, "disagree": 0, "too_close_to_tell": 6}, "mean_difference": 0.147, "mean_absolute_difference_as_percent_of_the_mean_size": 4.7, "mean_absolute_difference_in_changes_between_members_as_percent_of_their_mean_size": null}, "CCSD(T) against ωB97M-V": {"on_each_member's_sign": {"agree": 4, "disagree": 0}, "on_each_pair's_order": {"agree": 0, "disagree": 0, "too_close_to_tell": 6}, "mean_difference": 0.0375, "mean_absolute_difference_as_percent_of_the_mean_size": 1.2, "mean_absolute_difference_in_changes_between_members_as_percent_of_their_mean_size": null}}}, {"quantity": "the threshold at 0 K of dissociative ionisation, in eV", "methods_and_checks": ["A threshold is the least energy that an electron has to bring for the parts at rest, with no barrier or resonance calculated, and a negative one means that the step gives out energy. Single points in PySCF, in a triple-zeta basis with diffuse functions (quadruple zeta for CCSD(T)), on ωB97X-D3(BJ) structures, with a shared spin–orbit shift and, unless the value is vertical, zero-point energy. A member may never have been made. Each ion has the lowest form that any start reached. Other isomers weren't searched for, and may lie lower. The check that follows covers only the members that are marked as within it. On 16 measured thresholds of dissociative ionisation (of halomethanes, three hydrides and three carbonyls), ωB97M-V is off by a mean of 0.25 eV (2.1%), which passes the limit of 3% that was set beforehand, as do its trends."], "members": [{"member": "e⁻ + SiH4 → SiH3⁺ + H + 2 e⁻", "ωB97M-V": 11.89, "PBE0-D3(BJ)": 11.93, "r²SCAN-D4": 12.05, "B2GP-PLYP-D3(BJ)": 11.83, "CCSD(T)": 11.99}, {"member": "e⁻ + SiH3Cl → SiH2Cl⁺ + H + 2 e⁻", "ωB97M-V": 11.66, "PBE0-D3(BJ)": 11.66, "r²SCAN-D4": 11.73, "B2GP-PLYP-D3(BJ)": 11.63, "CCSD(T)": 11.76}, {"member": "e⁻ + SiH2Cl2 → SiHCl2⁺ + H + 2 e⁻", "ωB97M-V": 11.59, "PBE0-D3(BJ)": 11.57, "r²SCAN-D4": 11.6, "B2GP-PLYP-D3(BJ)": 11.56, "CCSD(T)": 11.69}, {"member": "e⁻ + SiHCl3 → SiCl3⁺ + H + 2 e⁻", "ωB97M-V": 11.68, "PBE0-D3(BJ)": 11.64, "r²SCAN-D4": 11.65, "B2GP-PLYP-D3(BJ)": 11.64, "CCSD(T)": 11.77}], "agreement": {"margin": 0.05, "all methods": {"on_each_member's_sign": {"agree": 4, "disagree": 0}, "on_each_pair's_order": {"agree": 4, "disagree": 0, "too_close_to_tell": 2}}, "PBE0-D3(BJ) against ωB97M-V": {"on_each_member's_sign": {"agree": 4, "disagree": 0}, "on_each_pair's_order": {"agree": 5, "disagree": 0, "too_close_to_tell": 1}, "mean_difference": -0.005, "mean_absolute_difference_as_percent_of_the_mean_size": 0.2, "mean_absolute_difference_in_changes_between_members_as_percent_of_their_mean_size": 28.3}, "r²SCAN-D4 against ωB97M-V": {"on_each_member's_sign": {"agree": 4, "disagree": 0}, "on_each_pair's_order": {"agree": 4, "disagree": 0, "too_close_to_tell": 2}, "mean_difference": 0.0525, "mean_absolute_difference_as_percent_of_the_mean_size": 0.6, "mean_absolute_difference_in_changes_between_members_as_percent_of_their_mean_size": 68.5}, "B2GP-PLYP-D3(BJ) against ωB97M-V": {"on_each_member's_sign": {"agree": 4, "disagree": 0}, "on_each_pair's_order": {"agree": 5, "disagree": 0, "too_close_to_tell": 1}, "mean_difference": -0.04, "mean_absolute_difference_as_percent_of_the_mean_size": 0.3, "mean_absolute_difference_in_changes_between_members_as_percent_of_their_mean_size": 10.9}, "CCSD(T) against ωB97M-V": {"on_each_member's_sign": {"agree": 4, "disagree": 0}, "on_each_pair's_order": {"agree": 5, "disagree": 0, "too_close_to_tell": 1}, "mean_difference": 0.0975, "mean_absolute_difference_as_percent_of_the_mean_size": 0.8, "mean_absolute_difference_in_changes_between_members_as_percent_of_their_mean_size": 3.3}}}, {"quantity": "the threshold at 0 K of dissociative attachment, with the electron on what remains, in eV", "methods_and_checks": ["A threshold is the least energy that an electron has to bring for the parts at rest, with no barrier or resonance calculated, and a negative one means that the step gives out energy. Single points in PySCF, in a triple-zeta basis with diffuse functions (quadruple zeta for CCSD(T)), on ωB97X-D3(BJ) structures, with a shared spin–orbit shift and, unless the value is vertical, zero-point energy. A member may never have been made. Each ion has the lowest form that any start reached. Other isomers weren't searched for, and may lie lower. Thresholds of attachment aren't checked against measurements."], "members": [{"member": "e⁻ + SiH4 → SiH3⁻ + H", "ωB97M-V": 2.47, "PBE0-D3(BJ)": 2.39, "r²SCAN-D4": 2.44, "B2GP-PLYP-D3(BJ)": 2.57, "CCSD(T)": 2.52}, {"member": "e⁻ + SiH3Cl → SiH2Cl⁻ + H", "ωB97M-V": 1.98, "PBE0-D3(BJ)": 1.94, "r²SCAN-D4": 2.01, "B2GP-PLYP-D3(BJ)": 2.07, "CCSD(T)": 2.06}, {"member": "e⁻ + SiH2Cl2 → SiHCl2⁻ + H", "ωB97M-V": 1.48, "PBE0-D3(BJ)": 1.45, "r²SCAN-D4": 1.54, "B2GP-PLYP-D3(BJ)": 1.55, "CCSD(T)": 1.57}, {"member": "e⁻ + SiHCl3 → SiCl3⁻ + H", "ωB97M-V": 0.9, "PBE0-D3(BJ)": 0.89, "r²SCAN-D4": 0.99, "B2GP-PLYP-D3(BJ)": 0.96, "CCSD(T)": 1.02}], "agreement": {"margin": 0.05, "all methods": {"on_each_member's_sign": {"agree": 4, "disagree": 0}, "on_each_pair's_order": {"agree": 6, "disagree": 0}}, "PBE0-D3(BJ) against ωB97M-V": {"on_each_member's_sign": {"agree": 4, "disagree": 0}, "on_each_pair's_order": {"agree": 6, "disagree": 0}, "mean_difference": -0.04, "mean_absolute_difference_as_percent_of_the_mean_size": 2.3, "mean_absolute_difference_in_changes_between_members_as_percent_of_their_mean_size": 4.2}, "r²SCAN-D4 against ωB97M-V": {"on_each_member's_sign": {"agree": 4, "disagree": 0}, "on_each_pair's_order": {"agree": 6, "disagree": 0}, "mean_difference": 0.0375, "mean_absolute_difference_as_percent_of_the_mean_size": 3.1, "mean_absolute_difference_in_changes_between_members_as_percent_of_their_mean_size": 7.5}, "B2GP-PLYP-D3(BJ) against ωB97M-V": {"on_each_member's_sign": {"agree": 4, "disagree": 0}, "on_each_pair's_order": {"agree": 6, "disagree": 0}, "mean_difference": 0.08, "mean_absolute_difference_as_percent_of_the_mean_size": 4.7, "mean_absolute_difference_in_changes_between_members_as_percent_of_their_mean_size": 2.7}, "CCSD(T) against ωB97M-V": {"on_each_member's_sign": {"agree": 4, "disagree": 0}, "on_each_pair's_order": {"agree": 6, "disagree": 0}, "mean_difference": 0.085, "mean_absolute_difference_as_percent_of_the_mean_size": 5.0, "mean_absolute_difference_in_changes_between_members_as_percent_of_their_mean_size": 4.2}}}]}